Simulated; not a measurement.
{"formula": "La2CrO6", "space_group": "C2/c", "property": "infrared spectrum", "method": {"name": "r²SCAN, from the harmonic vibrations at Γ and the Born charges", "program": "dft", "known_error": "In our tests of r²SCAN on 200 measured infrared and Raman lines of 41 crystals, half of the frequencies were within 1.6% and nine in ten within 7%, soft ones worst, but no intensity was compared with a measurement."}, "notes": ["By symmetry, the optical modes are 13Ag + 14Bg, seen in Raman spectra alone; and 12Au + 12Bu, seen in infrared spectra alone.", "The lines are at their harmonic, transverse frequencies. Stability away from Γ wasn't calculated. Intensities are areas, averaged over directions and for a mole of the formula as it's written. A relative one has the largest as 100, and is null where symmetry forbids the line. Brackets give the direction of the field that is absorbed. Only the main shares of the kinetic energy are given. A line with no motion named may still stretch bonds.", "The remaining notes are on the crystal's structure and ground state.", "The gap in r²SCAN is typically 20 to 30% too narrow, by our tests."], "caution": "Some of these results are doubtful; see the notes after them.", "structure": {"cell": {"a": 14.443, "b": 4.403, "c": 8.447, "beta": 107.29}, "sites": [["La", "8f", 0.1697, 0.0077, 0.0847], ["Cr", "4e", 0, 0.4581, 0.25], ["O", "8f", 0.0013, 0.2368, 0.4074], ["O", "8f", 0.0978, 0.3329, 0.7976], ["O", "8f", 0.2437, 0.4791, 0.622]], "relaxed_in": "r²SCAN", "starting_structure": "a measured one from the Crystallography Open Database"}, "values": {"infrared_active_lines": 24, "strongest_line_cm-1": 271, "its_intensity_km_per_mol": 1135, "total_intensity_km_per_mol": 7418, "highest_polar_longitudinal_frequency_cm-1": 991, "lines": [{"frequency_cm-1": 79, "symmetry": "Bg", "relative_intensity": null, "raman_active": true, "kinetic_energy": "La 70%, O 23%"}, {"frequency_cm-1": 82, "symmetry": "Au (∥ b)", "relative_intensity": 4, "raman_active": false, "kinetic_energy": "La 70%, O 21%"}, {"frequency_cm-1": 104, "symmetry": "Ag", "relative_intensity": null, "raman_active": true, "kinetic_energy": "La 95%"}, {"frequency_cm-1": 105, "symmetry": "Bu (⊥ b)", "relative_intensity": 3, "raman_active": false, "kinetic_energy": "La 78%, O 17%"}, {"frequency_cm-1": 108, "symmetry": "Au (∥ b)", "relative_intensity": 10, "raman_active": false, "kinetic_energy": "La 47%, O 34%, Cr 19%"}, {"frequency_cm-1": 111, "symmetry": "Bu (⊥ b)", "relative_intensity": 10, "raman_active": false, "kinetic_energy": "O 39%, La 37%, Cr 24%"}, {"frequency_cm-1": 112, "symmetry": "Bg", "relative_intensity": null, "raman_active": true, "kinetic_energy": "O 67%, Cr 20%"}, {"frequency_cm-1": 124, "symmetry": "Bu (⊥ b)", "relative_intensity": 9, "raman_active": false, "kinetic_energy": "O 65%, La 22%"}, {"frequency_cm-1": 124, "symmetry": "Ag", "relative_intensity": null, "raman_active": true, "kinetic_energy": "La 99%"}, {"frequency_cm-1": 126, "symmetry": "Bg", "relative_intensity": null, "raman_active": true, "kinetic_energy": "La 83%"}, {"frequency_cm-1": 139, "symmetry": "Bg", "relative_intensity": null, "raman_active": true, "kinetic_energy": "O 53%, La 29%, Cr 18%"}, {"frequency_cm-1": 141, "symmetry": "Ag", "relative_intensity": null, "raman_active": true, "kinetic_energy": "O 56%, Cr 39%", "motion": "shifts CrO₄ groups"}, {"frequency_cm-1": 147, "symmetry": "Bu (⊥ b)", "relative_intensity": 12, "raman_active": false, "kinetic_energy": "O 90%", "motion": "turns CrO₄ groups"}, {"frequency_cm-1": 152, "symmetry": "Bg", "relative_intensity": null, "raman_active": true, "kinetic_energy": "O 47%, Cr 38%", "motion": "shifts CrO₄ groups"}, {"frequency_cm-1": 156, "symmetry": "Au (∥ b)", "relative_intensity": 0, "raman_active": false, "kinetic_energy": "O 95%", "motion": "turns CrO₄ groups"}, {"frequency_cm-1": 163, "symmetry": "Ag", "relative_intensity": null, "raman_active": true, "kinetic_energy": "O 96%", "motion": "turns CrO₄ groups"}, {"frequency_cm-1": 174, "symmetry": "Bu (⊥ b)", "relative_intensity": 21, "raman_active": false, "kinetic_energy": "O 68%, Cr 17%", "motion": "stretches La–O"}, {"frequency_cm-1": 174, "symmetry": "Bg", "relative_intensity": null, "raman_active": true, "kinetic_energy": "La 84%"}, {"frequency_cm-1": 183, "symmetry": "Au (∥ b)", "relative_intensity": 0, "raman_active": false, "kinetic_energy": "La 96%"}, {"frequency_cm-1": 184, "symmetry": "Ag", "relative_intensity": null, "raman_active": true, "kinetic_energy": "La 94%"}, {"frequency_cm-1": 201, "symmetry": "Bg", "relative_intensity": null, "raman_active": true, "kinetic_energy": "O 99%", "motion": "turns CrO₄ groups"}, {"frequency_cm-1": 254, "symmetry": "Au (∥ b)", "relative_intensity": 84, "raman_active": false, "kinetic_energy": "O 91%", "motion": "stretches La–O"}, {"frequency_cm-1": 271, "symmetry": "Bu (⊥ b)", "relative_intensity": 100, "raman_active": false, "kinetic_energy": "O 92%", "motion": "stretches La–O"}, {"frequency_cm-1": 275, "symmetry": "Ag", "relative_intensity": null, "raman_active": true, "kinetic_energy": "O 99%", "motion": "stretches La–O"}, {"frequency_cm-1": 307, "symmetry": "Bg", "relative_intensity": null, "raman_active": true, "kinetic_energy": "O 95%", "motion": "stretches La–O"}, {"frequency_cm-1": 318, "symmetry": "Bu (⊥ b)", "relative_intensity": 13, "raman_active": false, "kinetic_energy": "O 97%", "motion": "stretches La–O"}, {"frequency_cm-1": 321, "symmetry": "Au (∥ b)", "relative_intensity": 33, "raman_active": false, "kinetic_energy": "O 94%", "motion": "stretches La–O"}, {"frequency_cm-1": 344, "symmetry": "Ag", "relative_intensity": null, "raman_active": true, "kinetic_energy": "O 99%", "motion": "stretches La–O"}, {"frequency_cm-1": 352, "symmetry": "Au (∥ b)", "relative_intensity": 8, "raman_active": false, "kinetic_energy": "O 96%", "motion": "bends CrO₄ groups"}, {"frequency_cm-1": 368, "symmetry": "Ag", "relative_intensity": null, "raman_active": true, "kinetic_energy": "O 89%", "motion": "bends CrO₄ groups"}, {"frequency_cm-1": 368, "symmetry": "Bg", "relative_intensity": null, "raman_active": true, "kinetic_energy": "O 99%", "motion": "stretches La–O"}, {"frequency_cm-1": 369, "symmetry": "Au (∥ b)", "relative_intensity": 2, "raman_active": false, "kinetic_energy": "O 97%", "motion": "bends CrO₄ groups"}, {"frequency_cm-1": 374, "symmetry": "Ag", "relative_intensity": null, "raman_active": true, "kinetic_energy": "O 100%", "motion": "bends CrO₄ groups"}, {"frequency_cm-1": 376, "symmetry": "Bu (⊥ b)", "relative_intensity": 0, "raman_active": false, "kinetic_energy": "O 80%, Cr 20%", "motion": "bends CrO₄ groups"}, {"frequency_cm-1": 381, "symmetry": "Ag", "relative_intensity": null, "raman_active": true, "kinetic_energy": "O 100%", "motion": "stretches La–O"}, {"frequency_cm-1": 388, "symmetry": "Au (∥ b)", "relative_intensity": 7, "raman_active": false, "kinetic_energy": "O 82%, Cr 17%", "motion": "bends CrO₄ groups"}, {"frequency_cm-1": 396, "symmetry": "Bg", "relative_intensity": null, "raman_active": true, "kinetic_energy": "O 81%, Cr 19%", "motion": "bends CrO₄ groups"}, {"frequency_cm-1": 405, "symmetry": "Bg", "relative_intensity": null, "raman_active": true, "kinetic_energy": "O 79%, Cr 21%", "motion": "bends CrO₄ groups"}, {"frequency_cm-1": 407, "symmetry": "Bu (⊥ b)", "relative_intensity": 16, "raman_active": false, "kinetic_energy": "O 94%", "motion": "bends CrO₄ groups"}, {"frequency_cm-1": 408, "symmetry": "Ag", "relative_intensity": null, "raman_active": true, "kinetic_energy": "O 85%", "motion": "bends CrO₄ groups"}, {"frequency_cm-1": 416, "symmetry": "Bu (⊥ b)", "relative_intensity": 52, "raman_active": false, "kinetic_energy": "O 81%, Cr 17%", "motion": "stretches La–O"}, {"frequency_cm-1": 447, "symmetry": "Bg", "relative_intensity": null, "raman_active": true, "kinetic_energy": "O 98%", "motion": "stretches La–O"}, {"frequency_cm-1": 463, "symmetry": "Au (∥ b)", "relative_intensity": 0, "raman_active": false, "kinetic_energy": "O 97%", "motion": "stretches La–O"}, {"frequency_cm-1": 868, "symmetry": "Bu (⊥ b)", "relative_intensity": 100, "raman_active": false, "kinetic_energy": "O 66%, Cr 34%", "motion": "stretches Cr–O antisymmetrically"}, {"frequency_cm-1": 898, "symmetry": "Au (∥ b)", "relative_intensity": 69, "raman_active": false, "kinetic_energy": "O 75%, Cr 24%", "motion": "stretches Cr–O"}, {"frequency_cm-1": 907, "symmetry": "Ag", "relative_intensity": null, "raman_active": true, "kinetic_energy": "O 77%, Cr 23%", "motion": "stretches Cr–O"}, {"frequency_cm-1": 917, "symmetry": "Au (∥ b)", "relative_intensity": 25, "raman_active": false, "kinetic_energy": "O 90%", "motion": "stretches Cr–O"}, {"frequency_cm-1": 922, "symmetry": "Ag", "relative_intensity": null, "raman_active": true, "kinetic_energy": "O 92%", "motion": "stretches Cr–O"}, {"frequency_cm-1": 942, "symmetry": "Bg", "relative_intensity": null, "raman_active": true, "kinetic_energy": "O 66%, Cr 34%", "motion": "stretches Cr–O antisymmetrically"}, {"frequency_cm-1": 947, "symmetry": "Bu (⊥ b)", "relative_intensity": 74, "raman_active": false, "kinetic_energy": "O 67%, Cr 33%", "motion": "stretches Cr–O antisymmetrically"}, {"frequency_cm-1": 959, "symmetry": "Bg", "relative_intensity": null, "raman_active": true, "kinetic_energy": "O 68%, Cr 32%", "motion": "stretches Cr–O antisymmetrically"}]}, "ground_state": {"method": "r²SCAN", "program": "dft", "energy_above_hull_meV_per_atom": 0, "magnetic_order": "none"}, "notes_on_the_results": {"notes": ["The second strongest line, at 868 cm⁻¹, is 100% as strong as the strongest, so a small error could make them change places.", "The Born charges, as means over directions and each element's atoms, are 4.34 for La, 3.50 for Cr and −2.03 for O."]}, "run_times": {"this_property": ["r²SCAN DFPT Γ-point phonons, permittivity and Born charges with their ground state (18 atoms, 72 k-points, further k-points of its own for the field's response): 41 s on 16 vCPUs (AMD EPYC)."]}}